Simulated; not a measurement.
{"material": "Ruddlesden–Popper Ca₃Hf₂O₇, as a (001) film at 0% biaxial strain", "wanted": "its permittivity, soft modes and gap, as a capacitor's dielectric", "series": ["Ruddlesden–Popper A₃Hf₂O₇, as a (001) film at 0% biaxial strain: A changes", "Ruddlesden–Popper Ca₃M₂O₇, as a (001) film at 0% biaxial strain: M changes", "Ruddlesden–Popper Caₙ₊₁HfₙO₃ₙ₊₁, as a (001) film at 0% biaxial strain: n changes", "Ruddlesden–Popper Ca₃Hf₂O₇, as a (001) film under biaxial strain: the strain changes"], "method": "Plane-wave PAW DFT in VASP 6.6.1 (a patched build, r10), at 0 K and without spin, in a neutral periodic cell, Ca₆Hf₄O₁₄. It has a cutoff of 600 eV, mostly the GW potentials, a correction for Pulay stress, and 16 k-points, moved a quarter of a step off Γ. The learned potential PET-MAD searched for distortions from 33 shaken starts, and PBEsol relaxed its lowest minimum. Each functional relaxed the atoms and the lattice itself, and went on downhill wherever a vibration at Γ was unstable, alone or with a strain, whose stiffness was taken from the learned potential. So only distortions with this cell's period were tried. The film is a bulk cell with no surfaces, which can stretch and shear out of its plane. Its strain is counted from the stress-free cell's lattice in the same functional, made tetragonal at its own volume, and is positive in tension. Force constants are by central differences: along all 69 directions in PBEsol, and along the soft and polar ones (12 in r²SCAN+rVV10 and 12 in the LDA) in the others, with PBEsol's between the rest. Optical permittivities and Born charges are by perturbation theory, which VASP doesn't have for meta-GGAs. So each permittivity that is labelled r²SCAN+rVV10 has that functional's structure and forces, but PBEsol's optical part and Born charges on that structure. For fields of 1 MV/cm, the atoms are relaxed at fixed strain under the field's forces on their zero-field Born charges, with the symmetry that the field leaves. Gaps are on a finer mesh through Γ. A hybrid's is for the r²SCAN+rVV10 structure, as PBEsol's gap there plus the hybrid's change from it on a coarse mesh. The dielectric-dependent hybrid is PBE0 with its share of exact exchange set to 1 over PBEsol's mean optical permittivity there.", "definitions": "Permittivities are relative and at fixed strain, for one domain with classical ions at 0 K, and have no part from moving walls, hopping defects or carriers. a, b and c are the conventional axes of the ideal Ruddlesden–Popper structure, as this cell deforms them. Where it shears them, values along a, b and c are along the three perpendicular directions that lie nearest to them. A mean is a third of the trace. A numerical range is for every force constant being 0.1 eV/Å² stiffer or softer, and a permittivity is given as over a value where a direction that carries a dipole is too flat to resolve. The permittivity between two fields is the change in electric displacement over the change in field, each applied to the relaxed cell. An axis's soft mode is the lowest transverse vibration that gives at least a tenth of the ions' permittivity along it, or else the one that gives most. Where several give about a tenth, a slight change in the forces can change which that is. Even with no strain, a film's plane can split equal vibrations, and so their share. Vibrations within 5 per cm of each other count as one. A negative frequency is an imaginary one. A polar distortion is one that allows a polarisation which the ions on their ideal sites wouldn't, and may be only a dopant's off-centring. Shifts are from the nearest ideal sites, less the anions' mean shift. Their polarisation has no part from the electrons, and includes that of the atoms that move around a dopant or vacancy, which isn't ferroelectricity. Space groups hold within 0.012 Å, and coordinations are Hoppe's effective ones. A cell's framework is the bonds of the cations on Hf's sites, up to 1.3 times each one's mean length. The cell counts as its phase while it keeps most of the ideal framework's bonds, gains few others, and keeps roughly its shape, so it may be tilted, distorted, or rebuilt around a dopant.", "known_errors": ["Against measurements, where the first method is judged by marks that were set beforehand. In these checks alone, a cell with any polar distortion counts as having a 1/ε of 0, since none of the measured crystals is ferroelectric.", "1/ε of zirconates, hafnates, scandates and like perovskites at room temperature, in r²SCAN+rVV10, PBEsol and the LDA: 22 values are off by a mean 10%, 13% and 11%, or with signs −2.5%, −8% and −2.3% (mark 20%). That passes.", "1/ε between undoped oxides or their axes, in r²SCAN+rVV10, PBEsol and the LDA: 20 changes are off by 23%, 24% and 26% of their mean size (mark 50%); the sign is right in 20, 20 and 20 of 20 (mark 80%). That passes. Scored again afterwards, with each polar cell's own permittivity: 20 changes are off by 24%, 26% and 26% of their mean size; the sign is right in 20, 19 and 20 of 20.", "Anatase's soft mode under strain, with no measurement on strained rutile, in r²SCAN+rVV10, PBEsol and the LDA: 3 changes are off by 113%, 121% and 62% of their mean size (mark 50%); the sign is right in 3, 3 and 3 of 3 (mark 100%). That misses.", "The permittivity in a field has no check against measurements for such oxides.", "Undoped oxides' soft modes at room temperature, in r²SCAN+rVV10, PBEsol and the LDA: 11 values are off by a mean 17%, 27% and 15%, or with signs −14%, −27% and −9% (mark 15%). That misses.", "Lattice constants from rutile to RuO₂, IrO₂ and SnO₂, in r²SCAN+rVV10, PBEsol and the LDA: 6 changes are off by 10%, 17% and 16% of their mean size (mark 20%); the sign is right in 6, 6 and 6 of 6 (mark 100%). That passes.", "Undoped oxides' lattice constants at room temperature, in r²SCAN+rVV10, PBEsol and the LDA: 12 values are off by a mean 0.2%, 0.3% and 1.2%, or with signs −0.2%, −0.3% and −1.2% (mark 0.5%). That passes.", "Undoped oxides' optical permittivity, which for the first method is PBEsol's on its structure, in r²SCAN+rVV10, PBEsol and the LDA: 7 values are off by a mean 15%, 16% and 15%, or with signs 15%, 16% and 15% (mark 10%). That misses.", "Undoped oxides' gaps, mostly optical ones, in HSE06, the dielectric-dependent hybrid, r²SCAN+rVV10, PBEsol and the LDA: 18 values are off by a mean 8%, 6%, 29%, 42% and 40%, or with signs −2.6%, 3.0%, −29%, −42% and −40% (mark 10%); 11 changes are off by 38%, 20%, 38%, 48% and 43% of their mean size (mark 50%); the sign is right in 10, 11, 10, 9 and 10 of 11 (mark 80%). That passes.", "A ferroelectric cell's permittivity is that of one frozen domain. So a dopant or strain that makes it more polar can lower it here, and yet raise it at room temperature, by bringing the Curie point nearer. No such permittivity has a check against measurements.", "A finer k-mesh moved a soft mode's force constant by up to 0.1 eV/Å² in rutile, anatase and SrTiO₃, which is about 3% of a permittivity of 100, and 30% of one of 1,000. Equivalent axes can differ by as much. Four cases were repeated whole on finer meshes, which moved their gaps by under 1%.", "In the first 63 repeats in Quantum ESPRESSO, with other potentials, PBEsol's 1/ε differed by a median 3%. Soft crystals differed more: KTaO₃'s permittivity was about 330 here and 2,500 there, and BaO's 109 and 75.", "The learned potential slightly favours polar forms. Of the first 135 cells that were searched again from another seed, two ended lower, by 1 and 4 meV per formula unit. "], "static_permittivity_normal_to_the_film": {"r²SCAN+rVV10": 18.7, "PBEsol": 20.8, "LDA": 20.6}, "static_permittivity_along_a_b_c": {"r²SCAN+rVV10": [22.0, 22.0, 18.7], "PBEsol": [24.2, 24.2, 20.8], "LDA": [22.7, 22.7, 20.6]}, "mean_static_permittivity": {"r²SCAN+rVV10": 20.9, "PBEsol": 23.0, "LDA": 22.0}, "optical_permittivity_along_a_b_c": {"PBEsol on the r²SCAN+rVV10 structure": [4.22, 4.22, 4.14], "PBEsol": [4.22, 4.22, 4.14], "LDA": [4.26, 4.26, 4.17]}, "normal to the film": {"static_permittivity's_numerical_range": {"r²SCAN+rVV10": [18.2, 19.3], "PBEsol": [20.1, 21.8], "LDA": [19.8, 21.5]}, "permittivity_between_fields_of_±1_MV_per_cm": {"r²SCAN+rVV10": 18.7, "PBEsol": 20.9, "LDA": 20.7}, "polarisation_gained_in_each_field_uC_per_cm2": {"r²SCAN+rVV10": [1.56, 1.56], "PBEsol": [1.76, 1.76], "LDA": [1.74, 1.74]}, "energy_stored_in_each_field_J_per_cm3": {"r²SCAN+rVV10": [0.78, 0.78], "PBEsol": [0.89, 0.89], "LDA": [0.88, 0.88]}}, "soft_mode_along_a_b_c_per_cm": {"r²SCAN+rVV10": [171, 171, 129], "PBEsol": [164, 164, 76], "LDA": [95, 95, 77]}, "its_share_of_the_ions'_permittivity": {"r²SCAN+rVV10": [0.12, 0.12, 0.11], "PBEsol": [0.1, 0.1, 0.12], "LDA": [0.1, 0.1, 0.14]}, "the_cell's_lowest_and_highest_optical_vibration_per_cm": {"PBEsol": [76, 776]}, "gap_eV": {"r²SCAN+rVV10": 5.02, "PBEsol": 4.42, "LDA": 4.39, "HSE06": 6.16, "dielectric-dependent hybrid": 6.81}, "dielectric-dependent_hybrid's_share_of_exact_exchange": 0.239, "space_group": {"r²SCAN+rVV10": "Cmc2_1, with a polar distortion", "PBEsol": "Cmc2_1, with a polar distortion", "LDA": "Cmc2_1, with a polar distortion"}, "a_b_c_A": {"r²SCAN+rVV10": [4.003, 4.003, 19.742], "PBEsol": [4.002, 4.002, 19.703], "LDA": [3.966, 3.966, 19.483]}, "angles_deg": {"r²SCAN+rVV10": [90.0, 90.0, 90.0], "PBEsol": [90.0, 90.0, 90.0], "LDA": [90.0, 90.0, 90.0]}, "volume_per_formula_unit_A3": {"r²SCAN+rVV10": 158.17, "PBEsol": 157.77, "LDA": 153.2}, "mean_polar_shift_of_Hf_along_a_b_c_A": {"r²SCAN+rVV10": [0.034, -0.034, 0.0], "PBEsol": [0.037, -0.037, 0.0], "LDA": [0.037, -0.037, 0.0]}, "polarisation_of_the_ions'_shifts_by_formal_charges_uC_per_cm2": {"r²SCAN+rVV10": 12.6, "PBEsol": 13.2, "LDA": 13.8}, "mean_angle_at_the_anions_that_join_octahedra_deg": {"r²SCAN+rVV10": 147.3, "PBEsol": 146.9, "LDA": 146.2}, "as_a_film": {"normal_along_a_b_c": [0.0, 0.0, 1.0], "mean_stress_in_the_plane_GPa": {"r²SCAN+rVV10": -0.1, "PBEsol": -0.1, "LDA": -0.1}, "energy_over_the_stress-free_cell_meV_per_formula_unit": {"r²SCAN+rVV10": 27.1, "PBEsol": 27.0, "LDA": 33.1}}, "what_explains_them_in_r²SCAN+rVV10": {"by_element": {"Ca": {"mean_bond_A": 2.387, "shortest_bond_A": 2.246, "coordination": 5.6, "largest_shift_A": 0.38, "mean_PBEsol_born_charge_along_a_b_c_e": [2.37, 2.37, 2.48]}, "Hf": {"mean_bond_A": 2.08, "shortest_bond_A": 2.059, "coordination": 6.0, "largest_shift_A": 0.12, "mean_PBEsol_born_charge_along_a_b_c_e": [5.56, 5.56, 5.1]}, "O": {"largest_shift_A": 0.67, "mean_PBEsol_born_charge_along_a_b_c_e": [-2.6, -2.6, -2.52]}}, "framework's_bonds": {"ideal": 24, "lost": 0, "new": 0}, "valence_edge": {"over_the_mean_potential_at_the_oxygen_cores_eV": 121.39, "elements'_shares": {"O": 0.94}}, "conduction_edge": {"over_the_mean_potential_at_the_oxygen_cores_eV": 126.41, "elements'_shares": {"Hf": 0.75, "Ca": 0.18, "O": 0.07}}}, "changes": {"from": "Ruddlesden–Popper Ca₃Hf₂O₇, stress-free", "1000 over the mean static permittivity": {"r²SCAN+rVV10": -2.1, "PBEsol": -2.3, "LDA": -2.8, "methods_agree_on_the_sign": "yes"}, "the gap, in eV": {"r²SCAN+rVV10": -0.04, "PBEsol": -0.04, "LDA": -0.04, "HSE06": -0.04, "dielectric-dependent hybrid": -0.04, "methods_agree_on_the_sign": "yes"}}, "r²SCAN+rVV10_structure": {"cell_A": [[4.003, 4.003, 0.0], [4.003, -4.003, 0.0], [-2.001, -2.001, -9.871]], "fractional_positions": {"Ca": "0.1804 0.5494 0.3851; 0.9923 0.4538 0.0000; 0.7046 0.0494 0.3851; 0.3196 0.0494 0.6149; 0.5077 0.9538 0.0000; 0.7954 0.5494 0.6149", "Hf": "0.3975 0.5008 0.7976; 0.1025 0.0008 0.2024; 0.9002 0.0008 0.7976; 0.5998 0.5008 0.2024", "O": "0.0775 0.2994 0.7573; 0.1798 0.7994 0.7573; 0.3939 0.4586 0.5979; 0.3202 0.2994 0.2427; 0.6184 0.1967 0.8405; 0.1061 0.9586 0.4021; 0.7040 0.9586 0.5979; 0.1025 0.0364 0.0000; 0.4225 0.7994 0.2427; 0.7220 0.6967 0.8405; 0.8816 0.6967 0.1595; 0.7780 0.1967 0.1595; 0.7960 0.4586 0.4021; 0.3975 0.5364 0.0000"}}, "run_times": ["a search with the learned potential PET-MAD, 2 runs (24 atoms): 96 to 101 s each on 16 vCPUs (AMD EPYC).", "PBEsol relaxation in VASP, 4 runs (24 atoms): 212 to 320 s each on 16 vCPUs (AMD EPYC, Intel Xeon).", "PBEsol forces on displaced atoms in VASP, 8 runs (24 atoms): 650 to 1,203 s each on 16 vCPUs (AMD EPYC, Intel Xeon).", "r²SCAN+rVV10 relaxation in VASP, 2 runs (24 atoms): 714 to 1,213 s each on 16 vCPUs (AMD EPYC).", "PBEsol permittivity and Born charges by perturbation theory in VASP, 3 runs (24 atoms): 1,007 to 1,466 s each on 16 vCPUs (AMD EPYC).", "r²SCAN+rVV10 forces on displaced atoms in VASP, 10 runs (24 atoms): 440 to 973 s each on 16 vCPUs (AMD EPYC, Intel Xeon).", "r²SCAN+rVV10 relaxation under constant forces in VASP (24 atoms): 896 s on 16 vCPUs (AMD EPYC).", "r²SCAN+rVV10 levels on a fine mesh in VASP (24 atoms): 353 s on 16 vCPUs (AMD EPYC).", "PBEsol relaxation under constant forces in VASP (24 atoms): 238 s on 16 vCPUs (AMD EPYC).", "PBEsol levels on a fine mesh in VASP, 3 runs (24 atoms): 101 to 206 s each on 16 vCPUs (AMD EPYC, Intel Xeon).", "LDA relaxation in VASP, 2 runs (24 atoms): 235 to 308 s each on 16 vCPUs (AMD EPYC).", "LDA forces on displaced atoms in VASP, 4 runs (24 atoms): 220 to 1,028 s each on 16 vCPUs (AMD EPYC).", "LDA permittivity and Born charges by perturbation theory in VASP (24 atoms): 1,038 s on 16 vCPUs (AMD EPYC).", "LDA relaxation under constant forces in VASP (24 atoms): 215 s on 16 vCPUs (AMD EPYC).", "LDA levels on a fine mesh in VASP (24 atoms): 167 s on 16 vCPUs (AMD EPYC).", "HSE06 single point in VASP, 2 runs (24 atoms): 564 to 820 s each on 32 vCPUs (AMD EPYC).", "dielectric-dependent hybrid single point in VASP (24 atoms): 755 s on 32 vCPUs (AMD EPYC)."]}